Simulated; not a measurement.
{"formula": "BaAg2TiF8", "space_group": "P2/m", "property": "refractive index and optical absorption", "method": {"name": "r²SCAN by independent particles, moved to HSE06's gap, without excitons, local fields, phonons or spin–orbit coupling", "program": "dft", "known_error": "In our tests on 54 crystals with direct gaps over 1.2 eV, it missed the refractive index measured below the gap by 3% on average, while Abbe numbers were about a quarter too high, and absorption near the edge was often only half the measured."}, "notes": ["The onsets share the error of HSE06's gap. In our tests on nine compounds of Cu with an early transition metal, HSE06 was usually too wide, by 0.3 eV on average, and in two such oxides of Ag it was within 0.25.", "The remaining notes are on the crystal's structure and ground state.", "r²SCAN puts Cu's and Ag's filled d levels too high, so such a compound's gap is typically 1 to 2 eV too narrow, and can close."], "values": {"refractive_index_at_long_wavelengths": 1.63, "electronic_permittivity": 2.67, "refractive_index_at_589_nm": 1.66, "refractive_index_at_589_nm_by_polarisation": {"at 34° from a": 1.64, "along b": 1.65, "at 40° from c": 1.69}, "birefringence_at_long_wavelengths": 0.045, "birefringence_at_589_nm": 0.052, "abbe_number": 31, "onset_of_direct_absorption_at_1_per_μm_eV": 3.83, "onset_above_band_gap_eV": 0.09, "onset_of_direct_absorption_at_10_per_μm_eV": 3.94, "direct_absorption_at_589_nm_per_μm": 0, "efficiency_of_an_ideal_solar_cell_0.5_μm_thick_by_direct_absorption_percent": 0.2}, "structure": {"cell": {"a": 4.525, "b": 7.607, "c": 5.509, "beta": 96.06}, "sites": [["Ag", "2i", 0, 0.2541, 0], ["Ba", "1g", 0.5, 0, 0.5], ["Ti", "1h", 0.5, 0.5, 0.5], ["F", "2m", 0.0209, 0, 0.7538], ["F", "2n", 0.1547, 0.5, 0.2824], ["F", "4o", 0.3648, 0.3182, 0.6931]], "relaxed_in": "r²SCAN", "starting_structure": "a calculated one from the Alexandria database"}, "ground_state": {"method": "r²SCAN", "program": "dft", "energy_above_hull_meV_per_atom": 79, "magnetic_order": "none"}, "notes_on_the_results": {"notes": ["Every transition is moved up by 1.54 eV, which makes the least direct gap 3.81 eV, as in HSE06. The band gap in HSE06 is 3.73 eV, and without phonons nothing is absorbed between the two.", "The transition across r²SCAN's least direct gap, at Γ, is forbidden or nearly so: its Kane energy 2|p|²/m is under 0.01 eV. No transition at that point up to 3.0 eV higher has a mean Kane energy of 1 eV.", "The polarisations' onsets lie close together: their spread, from where one reaches 1 per μm to where all do, is 0.07 eV.", "Up to 11 eV, the mean ε₂, smoothed by 0.1 eV, has 5 peaks, of which the lowest in energy and the most prominent are 0.73 at 4.0 eV, 0.69 at 4.5 eV, 0.82 at 5.1 eV and 2.6 at 8.0 eV."]}, "run_times": {"this_property": ["HSE06 single point with band energies (12 atoms, 48 k-points, bands at 5 k-points): 16 s on 16 vCPUs (AMD EPYC).", "r²SCAN single point with independent-particle optics (12 atoms, 90 k-points, 108 bands, k·p interpolation between the k-points): 83 s on 4 vCPUs (AMD EPYC).", "r²SCAN single point with independent-particle optics (12 atoms, 90 k-points, 1 k-point for the optics, 29 empty bands): 22 s on 4 vCPUs (AMD EPYC).", "Together these used 11 vCPU-minutes."]}}